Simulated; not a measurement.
{"formula": "MgVP2O7", "space_group": "P-1", "property": "effective masses", "method": {"name": "r²SCAN+U without spin–orbit coupling or phonons, as the bare bands' conductivity masses, averaged over each edge's carriers at 300 K", "program": "The DFT code and BoltzTraP2 26.3.1"}, "notes": ["A carrier's mass is the harmonic mean over directions.", "The distance to the next band is the least at one k-point, among the states within 0.1 eV of the edge.", "A density-of-states mass is that of one band with both spins which would hold as many carriers.", "The moments are held in their order, which a real crystal may have lost at 300 K. Another order, even of nearly the same energy, can halve or double a heavy mass.", "Values are capped at 50 mₑ. A heavier mass is only rough, and the interpolation's noise can make it far too light.", "These masses can depend strongly on the U, and with the same U two codes differed by a quarter in one of our tests. Real carriers in such a crystal may hop as small polarons, which are left out.", "Coordinates of k are in the reciprocal axes of the conventional cell.", "The remaining notes are on the crystal's structure and ground state.", "In our tests on oxides, the gap in r²SCAN with a U missed measured ones by 0.5 eV on average, and was about as often too wide as too narrow.", "r²SCAN+U can choose the wrong magnetic order, or give one to a crystal that really has none."], "caution": "Some of these results are doubtful; see the notes after them.", "structure": {"cell": {"a": 6.389, "b": 6.489, "c": 6.593, "alpha": 82.26, "beta": 64.42, "gamma": 80.69}, "sites": [["Mg", "2i", 0.2045, 0.1483, 0.3583], ["V", "2i", 0.3886, 0.3323, 0.7288], ["P", "2i", 0.1397, 0.6219, 0.194], ["P", "2i", 0.2678, 0.8409, 0.7448], ["O", "2i", 0.0966, 0.7608, 0.9889], ["O", "2i", 0.1031, 0.9359, 0.6372], ["O", "2i", 0.1083, 0.357, 0.6191], ["O", "2i", 0.2268, 0.3979, 0.1204], ["O", "2i", 0.3059, 0.7312, 0.234], ["O", "2i", 0.425, 0.9909, 0.7539], ["O", "2i", 0.4275, 0.6508, 0.6311]], "relaxed_in": "r²SCAN+U (U = 1 eV on V)", "starting_structure": "a calculated one from the Materials Project"}, "values": {"electron_mass_mₑ": 0.51, "electron_masses_by_direction_mₑ": {"at 17° from the normal to the ab plane": 0.47, "at 5° from b": 0.5, "at 18° from a": 0.58}, "electron_density_of_states_mass_mₑ": 0.32, "effective_density_of_conduction_states_at_300_K_per_cm3": 4.5e+18, "conduction_bottom_at": "Γ", "distance_to_the_next_conduction_band_of_its_spin_eV": 0.72, "distance_to_the_conduction_bottom_of_the_other_spin_eV": 0.2, "hole_mass_mₑ": 30, "hole_masses_by_direction_mₑ": {"at 22° from [11−1]": 21, "at 23° from [1−1−1]": 27, "at 18° from c": "over 50"}, "hole_density_of_states_mass_mₑ": 12, "effective_density_of_valence_states_at_300_K_per_cm3": 1e+21, "valence_top_at": "zone-boundary point k = (0.5, 0, 0)", "distance_to_the_next_valence_band_of_its_spin_eV": 0.0, "distance_to_the_valence_top_of_the_other_spin_eV": "over 3"}, "ground_state": {"method": "r²SCAN+U", "program": "dft", "energy_above_hull_meV_per_atom": 47, "magnetic_order": "ferromagnetic", "kind_of_order_is_decided_in_this_method": false}, "notes_on_the_results": {"notes": ["Holes, whose edge lies at the zone-boundary point k = (0.5, 0, 0): 21.3 mₑ at 22° from [11−1], 26.6 at 23° from [1−1−1] and 63 at 18° from c, with a harmonic mean of 29.9. Their density-of-states mass, that of one band with both spins which would hold as many carriers as all their valleys do, is 11.8 mₑ. At the edge's own wavevector, the next band of its spin lies 0.05 eV lower. Among the states within 0.1 eV of the edge, that vertical distance falls to zero. The other spin's edge lies about 3.19 eV lower.", "HSE06 puts the valence top at zone-boundary point k = (0, 0, 0.5), so the holes' masses may differ from these.", "The remaining notes are on the crystal's structure and ground state.", "Another structure of this formula, one from the Materials Project in space group P2_1/c, lies 37 meV per atom below the crystal.", "The magnetic order is undecided, since the lowest states are too close to rank with confidence.", "The gap depends on the order: in r²SCAN+U and on the same k-points, another state, with opposed spins and no net moment, has a gap that is 0.11 eV wider."], "on_the_method": {"known_error": "We have no test on magnets or on bands as narrow as its holes', whose masses depend strongly on the functional and the U, and whose real carriers often hop as small polarons."}}, "run_times": {"this_property": ["r²SCAN+U single point with band energies, 5 runs (22 atoms, 192 k-points, spin-polarised): from 30 s (bands at 263 k-points) to 63 s (bands at 320 k-points) on 16 vCPUs (AMD EPYC), summing to 3.7 min.", "BoltzTraP2, band interpolation and Boltzmann transport (22 atoms, 8 bands, 599 irreducible k-points): 9 s on 4 vCPUs (AMD EPYC).", "Together these used 60 vCPU-minutes."]}}